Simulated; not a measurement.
{"formula": "Cs3VCl6·4H2O", "space_group": "Immm", "property": "band gap", "method": {"name": "HSE06, without phonons or spin–orbit coupling", "program": "dft", "known_error": "In our tests on seven magnetic oxides of Ti or V, HSE06's gap was 0.9 to 2.2 eV wider than the measured one."}, "notes": ["The least direct gap is taken within one spin.", "Excitations within a partly filled d shell can absorb light far below this gap.", "Coordinates of k are in the reciprocal axes of the conventional cell.", "The remaining notes are on the crystal's structure and ground state.", "r²SCAN+U can choose the wrong magnetic order, or give one to a crystal that really has none."], "caution": "The crystal's structure or ground state is in some doubt; see the notes after the results.", "values": {"band_gap_eV": 3.56, "gap_type": "indirect, but nearly direct", "valence_top_at": "zone-boundary point k = (0.5, 0, 0.5)", "conduction_bottom_at": "zone-boundary point k = (0, 0, 1)", "least_direct_gap_eV": 3.57, "least_direct_gap_at": "zone-boundary point k = (0, 0.5, 0.5)", "sizes_of_the_largest_moments_within_atomic_spheres_μB": {"V": 1.54}}, "structure": {"cell": {"a": 6.054, "b": 8.387, "c": 17.791}, "sites": [["Cs", "2a", 0, 0, 0], ["Cs", "4j", 0.5, 0, 0.1862], ["V", "2c", 0.5, 0.5, 0], ["O", "8m", 0.2305, 0, 0.4201], ["H", "16o", 0.1992, 0.4047, 0.1023], ["Cl", "4h", 0, 0.2842, 0.5], ["Cl", "8l", 0, 0.2434, 0.1572]], "relaxed_in": "r²SCAN+U (U = 1 eV on V)", "starting_structure": "a calculated one from the Materials Project"}, "ground_state": {"method": "r²SCAN+U", "program": "dft", "energy_above_hull_meV_per_atom": 0, "band_gap_eV": 2.04, "magnetic_order": "ferromagnetic", "kind_of_order_is_decided_in_this_method": false}, "notes_on_the_results": {"notes": ["Both edges belong to the majority spin.", "The remaining notes are on the crystal's structure and ground state.", "The magnetic order is undecided, since the lowest states are too close to rank with confidence."]}, "run_times": {"this_property": ["HSE06 single point with band energies (22 atoms, 16 k-points, bands at 5 k-points, spin-polarised): 44 s on 16 vCPUs (Intel Xeon)."]}}